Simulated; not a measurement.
{"formula": "FeNi4Pt3", "space_group": "Immm", "property": "magnetic ground state among collinear orders", "method": {"name": "r²SCAN", "program": "dft", "known_error": "On metals of V to Ni other than oxides and halides in our tests, it told rightly whether a magnet has a net moment or is an antiferromagnet in 82 of 96, made strong magnets' net moments 14% too large on average, and gave moments to 13 of 22 that have no magnetic order. Its competing phases and elements may have used any of our builds. Put on one zero, their energies agreed within 0.13 meV per atom in nine of ten, but about one magnetic run in fifty ended in another state."}, "notes": ["The moments are spins alone, and a site's is that within a sphere whose radius is about 0.4 of its atom's shortest bond.", "A label such as Ni1 counts that element's sites, in the structure's order.", "The values with spin–orbit coupling rest on a further run, with no atom moved and the spins started along c. All the others leave it out.", "Moments that are too large can reverse the polarisation's sign, as they do in iron.", "r²SCAN puts the magnetic metals Cr, Fe and Co too low in energy beside many of their compounds, so one that has been made can seem unstable, most of all where that element is among its competing phases.", "In our tests r²SCAN made most magnetic metals' net moments too large, a few by over half. A weak moment can be several times too large, and even a large one may not be real."], "caution": "Some of these results are doubtful; see the notes after them.", "structure": {"cell": {"a": 3.629, "b": 3.774, "c": 14.84}, "sites": [["Fe", "2a", 0, 0, 0], ["Ni", "4i", 0, 0, 0.2527], ["Ni", "4j", 0.5, 0, 0.3704], ["Pt", "2c", 0.5, 0.5, 0], ["Pt", "4j", 0.5, 0, 0.1309]], "relaxed_in": "r²SCAN", "starting_structure": "a calculated one from the Alexandria database"}, "values": {"magnetic_order": "ferromagnetic", "kind_of_order_is_decided_in_this_method": true, "net_moment_μB_per_formula_unit": 7.69, "magnetisation_T": 0.88, "site_moments_μB": {"Fe": 3.4, "Ni1": 0.87, "Ni2": 0.9, "Pt1": 0.42, "Pt2": 0.39}, "spin_polarisation_at_fermi_level_percent": -71, "with_spin_orbit": {"sizes_of_spin_moments_μB": {"Fe": 3.38, "Ni": 0.86, "Pt": 0.39}, "net_spin_moment_μB_per_formula_unit": 7.55}, "without_it_on_the_same_k_points": {"sizes_of_spin_moments_μB": {"Fe": 3.4, "Ni": 0.88, "Pt": 0.39}, "net_spin_moment_μB_per_formula_unit": 7.63}, "list_of_orders": [{"order": "parallel spins", "energy_meV_per_magnetic_atom": 0}, {"order": "spins opposed in none of the Fe–Fe pairs at 3.63 Å, none at 3.77 Å and half at 7.88 Å", "energy_meV_per_magnetic_atom": 23}, {"order": "spins opposed in none of the Fe–Fe pairs at 3.63 Å, none at 3.77 Å and all at 7.88 Å", "energy_meV_per_magnetic_atom": 45}, {"order": "spins opposed in all of the Fe–Fe pairs at 3.63 Å, none at 3.77 Å and half at 7.88 Å", "energy_meV_per_magnetic_atom": 79}]}, "ground_state": {"method": "r²SCAN", "program": "dft", "energy_above_hull_meV_per_atom": 17}, "notes_on_the_results": {"notes": ["By their coarse meshes of k-points, the list's energies can be several meV off.", "The polarisation is averaged over about 0.1 eV, and is negative since it favours the minority spin.", "This is the lowest state found from eight collinear starts. The list's distances and energies, per Fe or Ni atom, are from rougher runs with fewer k-points, on the structure relaxed from parallel spins. With the two compared states relaxed and with the full k-points, the best other state of short period (spins opposed in none of the pairs at 3.63 Å, none at 3.77 Å and all at 7.88 Å) lies 44 meV per Fe or Ni atom higher. An order that turns over less often, as with two layers up and two down, or unevenly, as with one spin in four, lies closer to parallel spins, at +23 meV per Fe or Ni atom in the rougher runs, but isn't counted as the best other state. The list leaves out further states, from +88 up."]}}